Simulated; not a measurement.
{"formula": "NiRhSe6", "space_group": "P-1", "property": "Bader charges", "method": {"name": "r²SCAN, with Bader's analysis of the density", "program": "our DFT code", "known_error": "In our tests on over 100 crystals, our DFT code's and VASP's mean charges of an element differed by 0.01 e in the median, and by about 0.3 e at most, in perchlorates, where our DFT code's match a calculation with all the electrons."}, "notes": ["Sites are numbered by element in the order of the structure's list, and are given only where an element's atoms differ by 0.05 e or more.", "A Bader charge is not an oxidation state: in a salt it's usually smaller, and in an alloy it also counts how the atoms share the space.", "Our own script averages the atoms' charges, and gives any maximum of the density on a bond between two like atoms of a non-metal or metalloid to those atoms.", "The remaining notes are on the crystal's structure and ground state.", "r²SCAN can choose the wrong magnetic order, or give one to a crystal that really has none."], "caution": "The crystal's structure or ground state is in some doubt; see the notes after the results.", "values": {"mean_charges_e": {"Ni": 0.41, "Rh": 0.32, "Se": -0.12}, "charges_of_unlike_sites_e": {"Se1": -0.14, "Se2": -0.14, "Se3": -0.08}, "mean_basin_volumes_Å3": {"Ni": 14.8, "Rh": 15.2, "Se": 25.7}}, "structure": {"cell": {"a": 5.79, "b": 5.815, "c": 5.981, "alpha": 100.57, "beta": 110.82, "gamma": 91.37}, "sites": [["Ni", "1a", 0, 0, 0], ["Rh", "1e", 0.5, 0.5, 0], ["Se", "2i", 0.0643, 0.3411, 0.8799], ["Se", "2i", 0.3215, 0.8622, 0.8794], ["Se", "2i", 0.4433, 0.3425, 0.5658]], "relaxed_in": "r²SCAN", "starting_structure": "a calculated one from the Alexandria database"}, "ground_state": {"method": "r²SCAN", "program": "our DFT code", "energy_above_hull_meV_per_atom": 83, "magnetic_order": "antiferromagnetic"}, "notes_on_the_results": {"notes": ["The remaining notes are on the crystal's structure and ground state.", "In r²SCAN, a gap as narrow as this crystal's is often half the real one, or less."]}, "run_times": {"this_property": ["Our DFT code, r²SCAN single point with Bader charges (16 atoms, 270 k-points, spin-polarised): 3.4 min on 16 vCPUs (AMD EPYC)."]}}